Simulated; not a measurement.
{"formula": "La3Bi5O12", "space_group": "I-43m", "property": "shifts of the vibrations at Γ with pressure", "method": {"name": "harmonic modes at Γ, from force constants by perturbation theory in r²SCAN, in cells with 2% less and more volume, with the shape and atoms relaxed", "program": "The DFT code, with our own scripts for the modes and their slopes", "known_error": "In our tests on 14 insulators without moments, half of 62 measured slopes, all under 10 cm⁻¹ per GPa, were met within 0.4, and nine in ten within 1.1."}, "notes": ["A Grüneisen parameter is −d ln ν/d ln V, and a slope is that times the frequency over the bulk modulus, both at zero pressure and 0 K.", "In our tests, two codes' Grüneisen parameters differed by up to 0.15 for lines above 170 cm⁻¹, and mostly by up to 0.4 for those from 90 to 150, and none under 90 was compared. For a line near 90 cm⁻¹ that pressure softens fast, they were −5.9 and −4.4.", "Polar modes are taken at their transverse frequencies.", "The vibrations are calculated without spin–orbit coupling, which can shift them with such heavy atoms.", "The remaining notes are on the crystal's structure and ground state.", "With spin–orbit coupling a gap in r²SCAN is usually too narrow, so it needn't be nearer the real one than the gap without."], "caution": "The crystal's structure or ground state is in some doubt; see the notes after the results.", "values": {"highest_mode_slope_cm-1_per_GPa": 4.2, "highest_mode_gruneisen_parameter": 0.37, "least_gruneisen_parameter_of_modes_from_50_cm-1": 0.1, "modes": [{"frequency_cm-1": 53, "symmetry": "T1", "allowed_in": "neither Raman nor infrared", "gruneisen_parameter": 1.0, "slope_cm-1_per_GPa": 1.0, "kinetic_energy_and_motion": "Bi 76%, La 20%"}, {"frequency_cm-1": 60, "symmetry": "T2", "allowed_in": "Raman and infrared", "gruneisen_parameter": 1.0, "slope_cm-1_per_GPa": 1.0, "kinetic_energy_and_motion": "Bi 76%; bends Bi₁₀O₂₄ groups"}, {"frequency_cm-1": 74, "symmetry": "T2", "allowed_in": "Raman and infrared", "gruneisen_parameter": 0.8, "slope_cm-1_per_GPa": 1.1, "kinetic_energy_and_motion": "Bi 73%, La 19%; bends Bi₁₀O₂₄ groups"}, {"frequency_cm-1": 76, "symmetry": "T1", "allowed_in": "neither Raman nor infrared", "gruneisen_parameter": 1.1, "slope_cm-1_per_GPa": 1.5, "kinetic_energy_and_motion": "Bi 73%, La 20%; bends Bi₁₀O₂₄ groups"}, {"frequency_cm-1": 83, "symmetry": "T1", "allowed_in": "neither Raman nor infrared", "gruneisen_parameter": 2.5, "slope_cm-1_per_GPa": 3.8, "kinetic_energy_and_motion": "La 72%, Bi 17%"}, {"frequency_cm-1": 86, "symmetry": "E", "allowed_in": "Raman", "gruneisen_parameter": 0.4, "slope_cm-1_per_GPa": 0.6, "kinetic_energy_and_motion": "Bi 77%, La 15%; bends Bi₁₀O₂₄ groups"}, {"frequency_cm-1": 90, "symmetry": "T2", "allowed_in": "Raman and infrared", "gruneisen_parameter": 1.5, "slope_cm-1_per_GPa": 2.4, "kinetic_energy_and_motion": "Bi 81%; bends Bi₁₀O₂₄ groups"}, {"frequency_cm-1": 91, "symmetry": "E", "allowed_in": "Raman", "gruneisen_parameter": 1.4, "slope_cm-1_per_GPa": 2.2, "kinetic_energy_and_motion": "Bi 81%, O 17%; bends Bi₁₀O₂₄ groups"}, {"frequency_cm-1": 96, "symmetry": "A2", "allowed_in": "neither Raman nor infrared", "gruneisen_parameter": 0.8, "slope_cm-1_per_GPa": 1.4, "kinetic_energy_and_motion": "La 93%"}, {"frequency_cm-1": 108, "symmetry": "A1", "allowed_in": "Raman", "gruneisen_parameter": 0.7, "slope_cm-1_per_GPa": 1.4, "kinetic_energy_and_motion": "Bi 95%; bends Bi₁₀O₂₄ groups"}, {"frequency_cm-1": 108, "symmetry": "T1", "allowed_in": "neither Raman nor infrared", "gruneisen_parameter": 1.4, "slope_cm-1_per_GPa": 2.6, "kinetic_energy_and_motion": "Bi 68%, O 21%; bends Bi₁₀O₂₄ groups"}, {"frequency_cm-1": 115, "symmetry": "T2", "allowed_in": "Raman and infrared", "gruneisen_parameter": 1.0, "slope_cm-1_per_GPa": 2.0, "kinetic_energy_and_motion": "Bi 69%, La 28%; bends Bi₁₀O₂₄ groups"}, {"frequency_cm-1": 116, "symmetry": "T1", "allowed_in": "neither Raman nor infrared", "gruneisen_parameter": 1.0, "slope_cm-1_per_GPa": 2.1, "kinetic_energy_and_motion": "La 53%, Bi 33%"}, {"frequency_cm-1": 117, "symmetry": "A1", "allowed_in": "Raman", "gruneisen_parameter": 0.9, "slope_cm-1_per_GPa": 1.8, "kinetic_energy_and_motion": "Bi 95%; bends Bi₁₀O₂₄ groups"}, {"frequency_cm-1": 128, "symmetry": "T2", "allowed_in": "Raman and infrared", "gruneisen_parameter": 1.9, "slope_cm-1_per_GPa": 4.2, "kinetic_energy_and_motion": "O 36%, Bi 33%, La 31%"}, {"frequency_cm-1": 143, "symmetry": "T2", "allowed_in": "Raman and infrared", "gruneisen_parameter": 1.2, "slope_cm-1_per_GPa": 3.1, "kinetic_energy_and_motion": "La 68%, Bi 23%"}, {"frequency_cm-1": 168, "symmetry": "T2", "allowed_in": "Raman and infrared", "gruneisen_parameter": 0.9, "slope_cm-1_per_GPa": 2.8, "kinetic_energy_and_motion": "La 56%, Bi 30%"}, {"frequency_cm-1": 178, "symmetry": "E", "allowed_in": "Raman", "gruneisen_parameter": 0.35, "slope_cm-1_per_GPa": 1.1, "kinetic_energy_and_motion": "La 48%, O 28%, Bi 24%"}, {"frequency_cm-1": 197, "symmetry": "T1", "allowed_in": "neither Raman nor infrared", "gruneisen_parameter": 0.83, "slope_cm-1_per_GPa": 2.9, "kinetic_energy_and_motion": "O 87%; bends Bi₁₀O₂₄ groups"}, {"frequency_cm-1": 210, "symmetry": "E", "allowed_in": "Raman", "gruneisen_parameter": 0.45, "slope_cm-1_per_GPa": 1.7, "kinetic_energy_and_motion": "O 63%, La 31%; bends Bi₁₀O₂₄ groups"}, {"frequency_cm-1": 212, "symmetry": "T2", "allowed_in": "Raman and infrared", "gruneisen_parameter": 0.67, "slope_cm-1_per_GPa": 2.6, "kinetic_energy_and_motion": "O 63%, La 28%; bends Bi₁₀O₂₄ groups"}, {"frequency_cm-1": 213, "symmetry": "T1", "allowed_in": "neither Raman nor infrared", "gruneisen_parameter": 1.03, "slope_cm-1_per_GPa": 4.0, "kinetic_energy_and_motion": "O 83%; bends Bi₁₀O₂₄ groups"}, {"frequency_cm-1": 218, "symmetry": "A2", "allowed_in": "neither Raman nor infrared", "gruneisen_parameter": 1.33, "slope_cm-1_per_GPa": 5.2, "kinetic_energy_and_motion": "O 96%; bends Bi₁₀O₂₄ groups"}, {"frequency_cm-1": 220, "symmetry": "T2", "allowed_in": "Raman and infrared", "gruneisen_parameter": 1.45, "slope_cm-1_per_GPa": 5.7, "kinetic_energy_and_motion": "O 85%; bends Bi₁₀O₂₄ groups"}, {"frequency_cm-1": 231, "symmetry": "T1", "allowed_in": "neither Raman nor infrared", "gruneisen_parameter": 1.28, "slope_cm-1_per_GPa": 5.3, "kinetic_energy_and_motion": "O 88%; stretches Bi–O"}, {"frequency_cm-1": 243, "symmetry": "E", "allowed_in": "Raman", "gruneisen_parameter": 0.43, "slope_cm-1_per_GPa": 1.9, "kinetic_energy_and_motion": "O 100%; bends Bi₁₀O₂₄ groups"}, {"frequency_cm-1": 258, "symmetry": "A1", "allowed_in": "Raman", "gruneisen_parameter": 0.1, "slope_cm-1_per_GPa": 0.5, "kinetic_energy_and_motion": "O 99%; bends Bi₁₀O₂₄ groups"}, {"frequency_cm-1": 262, "symmetry": "T2", "allowed_in": "Raman and infrared", "gruneisen_parameter": 0.76, "slope_cm-1_per_GPa": 3.6, "kinetic_energy_and_motion": "O 85%; bends Bi₁₀O₂₄ groups"}, {"frequency_cm-1": 269, "symmetry": "T1", "allowed_in": "neither Raman nor infrared", "gruneisen_parameter": 0.86, "slope_cm-1_per_GPa": 4.2, "kinetic_energy_and_motion": "O 96%; bends Bi₁₀O₂₄ groups"}, {"frequency_cm-1": 278, "symmetry": "T2", "allowed_in": "Raman and infrared", "gruneisen_parameter": 0.84, "slope_cm-1_per_GPa": 4.2, "kinetic_energy_and_motion": "O 94%; stretches La–O"}, {"frequency_cm-1": 310, "symmetry": "E", "allowed_in": "Raman", "gruneisen_parameter": 0.62, "slope_cm-1_per_GPa": 3.5, "kinetic_energy_and_motion": "O 94%; stretches Bi–O"}, {"frequency_cm-1": 325, "symmetry": "T2", "allowed_in": "Raman and infrared", "gruneisen_parameter": 0.78, "slope_cm-1_per_GPa": 4.6, "kinetic_energy_and_motion": "O 94%; stretches Bi–O"}, {"frequency_cm-1": 340, "symmetry": "A1", "allowed_in": "Raman", "gruneisen_parameter": 0.81, "slope_cm-1_per_GPa": 5.0, "kinetic_energy_and_motion": "O 98%; stretches Bi–O"}, {"frequency_cm-1": 368, "symmetry": "T2", "allowed_in": "Raman and infrared", "gruneisen_parameter": 0.75, "slope_cm-1_per_GPa": 5.0, "kinetic_energy_and_motion": "O 95%; bends Bi₁₀O₂₄ groups"}, {"frequency_cm-1": 387, "symmetry": "T1", "allowed_in": "neither Raman nor infrared", "gruneisen_parameter": 0.89, "slope_cm-1_per_GPa": 6.2, "kinetic_energy_and_motion": "O 98%; bends Bi₁₀O₂₄ groups"}, {"frequency_cm-1": 397, "symmetry": "A2", "allowed_in": "neither Raman nor infrared", "gruneisen_parameter": 0.85, "slope_cm-1_per_GPa": 6.1, "kinetic_energy_and_motion": "O 97%; bends Bi₁₀O₂₄ groups"}, {"frequency_cm-1": 405, "symmetry": "T1", "allowed_in": "neither Raman nor infrared", "gruneisen_parameter": 0.85, "slope_cm-1_per_GPa": 6.2, "kinetic_energy_and_motion": "O 99%; bends Bi₁₀O₂₄ groups"}, {"frequency_cm-1": 465, "symmetry": "E", "allowed_in": "Raman", "gruneisen_parameter": 0.6, "slope_cm-1_per_GPa": 5.0, "kinetic_energy_and_motion": "O 99%; bends Bi₁₀O₂₄ groups"}, {"frequency_cm-1": 485, "symmetry": "T2", "allowed_in": "Raman and infrared", "gruneisen_parameter": 0.58, "slope_cm-1_per_GPa": 5.0, "kinetic_energy_and_motion": "O 97%; stretches Bi–O"}, {"frequency_cm-1": 493, "symmetry": "T1", "allowed_in": "neither Raman nor infrared", "gruneisen_parameter": 0.78, "slope_cm-1_per_GPa": 6.9, "kinetic_energy_and_motion": "O 97%; stretches Bi–O antisymmetrically"}, {"frequency_cm-1": 505, "symmetry": "T2", "allowed_in": "Raman and infrared", "gruneisen_parameter": 0.45, "slope_cm-1_per_GPa": 4.1, "kinetic_energy_and_motion": "O 95%; stretches Bi–O antisymmetrically"}, {"frequency_cm-1": 520, "symmetry": "E", "allowed_in": "Raman", "gruneisen_parameter": 0.45, "slope_cm-1_per_GPa": 4.2, "kinetic_energy_and_motion": "O 97%; stretches La–O"}, {"frequency_cm-1": 557, "symmetry": "A1", "allowed_in": "Raman", "gruneisen_parameter": 0.27, "slope_cm-1_per_GPa": 2.7, "kinetic_energy_and_motion": "O 97%; stretches Bi–O"}, {"frequency_cm-1": 569, "symmetry": "T1", "allowed_in": "neither Raman nor infrared", "gruneisen_parameter": 0.34, "slope_cm-1_per_GPa": 3.4, "kinetic_energy_and_motion": "O 95%; stretches Bi–O antisymmetrically"}, {"frequency_cm-1": 571, "symmetry": "T2", "allowed_in": "Raman and infrared", "gruneisen_parameter": 0.38, "slope_cm-1_per_GPa": 3.9, "kinetic_energy_and_motion": "O 96%; stretches Bi–O"}, {"frequency_cm-1": 600, "symmetry": "E", "allowed_in": "Raman", "gruneisen_parameter": 0.32, "slope_cm-1_per_GPa": 3.5, "kinetic_energy_and_motion": "O 96%; stretches Bi–O"}, {"frequency_cm-1": 617, "symmetry": "T2", "allowed_in": "Raman and infrared", "gruneisen_parameter": 0.34, "slope_cm-1_per_GPa": 3.7, "kinetic_energy_and_motion": "O 96%; stretches Bi–O"}, {"frequency_cm-1": 622, "symmetry": "A1", "allowed_in": "Raman", "gruneisen_parameter": 0.37, "slope_cm-1_per_GPa": 4.2, "kinetic_energy_and_motion": "O 96%; stretches Bi–O"}], "bulk_modulus_GPa": 56}, "structure": {"cell": {"a": 11.355}, "sites": [["La", "12d", 0.25, 0.5, 0], ["Bi", "8c", 0.2446, 0.2446, 0.2446], ["Bi", "12e", 0.2786, 0, 0], ["O", "24g", 0.1032, 0.1032, 0.3884], ["O", "24g", 0.1359, 0.1359, 0.6621]], "relaxed_in": "r²SCAN", "starting_structure": "a guess, made by putting other elements into another crystal's structure, and relaxing or resizing it with learned potentials"}, "ground_state": {"method": "r²SCAN", "program": "dft", "energy_above_hull_meV_per_atom": 0, "magnetic_order": "none"}, "notes_on_the_results": {"notes": ["A separate calculation of its harmonic spectrum, by frozen waves, found no imaginary mode at its own wavevectors.", "The remaining notes are on the crystal's structure and ground state.", "The ground state's band edges weren't searched for again with spin–orbit coupling, so its gap with that may be too wide.", "Without spin–orbit coupling, a wide gap in r²SCAN of an oxide of Bi is typically within about 10% of the measured edge of absorption."]}, "run_times": {"this_property": ["r²SCAN relaxation in a fixed cell, 3 runs (40 atoms, 4×4×4 k-mesh): from 27 s (3 steps) to 65 s (5 steps) on 16 vCPUs (AMD EPYC), summing to 2.4 min.", "r²SCAN DFPT Γ-point phonons with their ground state, 3 runs (40 atoms, 3×3×3 k-mesh): 2.5 to 3.5 min each on 16 vCPUs (Intel Xeon), summing to 8.5 min.", "Together these used 2.9 vCPU-hours."]}}